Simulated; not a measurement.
{"material": "amorphous Ca₅₄B₂₄Si₁₅Zr₇", "nominal_atomic_percent": {"B": 24.0, "Ca": 54.0, "Si": 15.0, "Zr": 7.0}, "how_its_cells_were_made": "The learned potential PET-MAD-S 1.6 cooled 6 melts of about 100 atoms (starting temperature 2600 to 2900 K) at 72 to 80 K/ps, with its pressure corrected to DFT's, to 45% of their starting temperature, and then to 300 K in a few ps. VASP, in r²SCAN at one k-point, without spin, then relaxed each glass's atoms and volume at 0 K. So fast a quench leaves more disorder than a real glass has, and the composition may really crystallise or unmix.", "cell": "Number 3 of 6. One cell's values scatter about the glass's.", "atoms_in_the_cell": {"B": 24, "Ca": 54, "Si": 15, "Zr": 7}, "structure": {"method": "A learned potential's quench, relaxed in r²SCAN by VASP.", "cubic_cell_side_angstrom": 13.886, "positions_angstrom": {"B": [[5.35, 0.04, 7.55], [4.2, 1.17, 7.97], [4.13, 2.39, 9.17], [9.54, 11.75, 7.85], [9.53, 4.68, 4.79], [8.58, 1.51, 10.63], [8.65, 10.5, 3.43], [9.36, 6.14, 4.24], [9.47, 2.94, 7.38], [9.53, 7.7, 4.43], [12.89, 0.95, 13.38], [7.47, 2.81, 10.99], [8.39, 2.8, 13.46], [13.62, 13.83, 12.37], [8.1, 12.32, 7.58], [3.05, 3.11, 10.19], [6.76, 13.21, 7.69], [9.08, 3.81, 6.03], [11.95, 1.82, 0.38], [9.29, 9.19, 3.99], [8.13, 3.94, 7.41], [0.93, 13.48, 11.37], [8.9, 2.58, 11.93], [1.71, 13.38, 9.99]], "Ca": [[3.79, 8.94, 1.15], [10.22, 6.13, 6.78], [13.49, 13.24, 5.81], [7.99, 12.64, 10.41], [3.19, 1.38, 5.33], [10.62, 0.33, 12.05], [5.36, 0.94, 2.28], [11.89, 9.4, 4.83], [12.08, 6.48, 9.89], [8.87, 7.6, 1.88], [0.02, 3.81, 0.66], [12.87, 0.1, 2.09], [3.55, 6.19, 4.01], [11.61, 7.77, 13.04], [0.36, 8.33, 2.1], [4.51, 7.39, 11.59], [1.69, 5.38, 9.4], [9.35, 0.91, 1.19], [6.47, 8.99, 3.81], [4.83, 7.52, 7.74], [6.96, 1.96, 5.71], [8.32, 3.82, 2.63], [7.76, 9.58, 12.83], [13.07, 12.74, 9.59], [7.04, 5.59, 5.46], [11.67, 5.66, 3.04], [6.2, 12.26, 5.28], [10.97, 3.93, 12.89], [9.99, 0.46, 8.29], [13.58, 11.18, 13.12], [8.06, 7.32, 9.75], [5.9, 10.78, 8.66], [2.32, 10.71, 10.86], [0.1, 2.95, 4.19], [2.96, 12.56, 7.75], [8.71, 9.49, 6.68], [1.97, 0.7, 13.73], [10.72, 10.09, 9.98], [3.09, 9.74, 5.22], [5.34, 5.5, 1.11], [10.44, 10.83, 1.46], [12.25, 3.09, 7.69], [2.01, 11.95, 2.71], [0.01, 9.44, 8.0], [5.09, 11.93, 13.47], [7.79, 5.11, 12.53], [6.72, 1.78, 8.79], [0.06, 2.26, 11.12], [10.42, 2.04, 4.66], [4.11, 0.38, 10.76], [0.53, 6.25, 5.82], [9.79, 12.36, 5.02], [4.14, 4.05, 7.1], [2.99, 3.39, 2.09]], "Si": [[8.11, 12.55, 13.49], [4.64, 2.56, 13.22], [13.53, 9.07, 10.94], [0.89, 5.57, 2.89], [11.37, 2.91, 1.92], [5.13, 3.65, 4.11], [8.01, 0.34, 3.64], [6.76, 4.97, 8.42], [2.32, 6.16, 0.91], [11.4, 11.27, 7.31], [1.14, 3.57, 6.92], [13.76, 5.13, 11.89], [4.9, 11.37, 2.65], [1.71, 0.89, 2.8], [6.72, 2.98, 0.57]], "Zr": [[2.7, 4.34, 12.38], [1.95, 1.61, 8.6], [7.45, 12.05, 2.2], [1.07, 7.33, 12.6], [9.14, 3.69, 9.62], [6.97, 1.14, 12.54], [5.31, 3.85, 10.68]]}}, "density": {"method": "The volume that VASP's r²SCAN gave after the learned potential's quench.", "known_error": "Against 31 measured amorphous metals it was 3% high on average, and its root-mean-square error in a change was 9%.", "g_per_cm3": 2.16}, "resistivity": {"method": "Calculated by the Kubo–Greenwood formula, in r²SCAN without spin, by our plane-wave PAW DFT code, at 500 eV on a shifted 3×3×3 mesh. The formula's delta function is broadened to a half-width of 0.1 eV at 1/e of its height. The conductivity is averaged over the axes. The structure is VASP's relaxed one, with no thermal motion, so the temperature enters only by the Fermi function. Spin–orbit coupling, localisation beyond the cell, and a real sample's impurities, voids and surfaces are left out.", "known_error": "It narrowly missed our bar on 93 measured amorphous metals with under 40% of Mn, Fe and Co. It was about 10% low on average, and the root-mean-square error of the logarithm was 26% (32% among films), against 53% for one constant. By a split made afterwards, the 71 that are based on transition metals give 21% against 28%, with 83% of clearly different pairs in the right order, where our bar is 85%. All ten that measure over 300 µΩ cm came out at 0.4 to 0.7 of that. Only one of the 93 held nitrogen, and none was a boride or phosphide of an early transition metal.", "cautions": ["Some of these results are doubtful; see the notes after them."], "at_300_k_microohm_cm": 324.0, "at_other_broadenings_microohm_cm": {"0.05 eV": 340.0, "0.2 eV": 330.0, "0.4 eV": 324.0}, "notes_on_the_results": {"cautions": ["In this cell, the program found no broadening at which the conductivity is level at 300 K.", "The ten checked alloys that were calculated at over 200 µΩ cm came out at 0.5 to 1.4 of their measured values, and mostly too low."]}}, "density_of_states": {"method": "Our sums over the same levels, in r²SCAN without spin, by our plane-wave PAW DFT code, each broadened by exp(−x²/s²) with s = 0.15 eV, and counting both spins.", "known_error": "It wasn't checked against measurements. A measured Sommerfeld coefficient is larger than the bare one, by the electrons' coupling to vibrations and spins.", "at_the_fermi_level_per_ev_and_atom": 0.57}, "run_times": ["r²SCAN ground state and Kubo–Greenwood sums in our DFT code (100 atoms): 336 s on 16 vCPUs (AMD EPYC)."]}